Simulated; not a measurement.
{"formula": "CsBe2MoF8", "space_group": "R-3", "property": "electric field gradients and quadrupole couplings", "method": {"name": "r²SCAN+U (U = 2.7 eV on Mo)", "program": "dft", "known_error": "In our tests on 74 crystals, none a known magnet or with a U, 83 quadrupole couplings lay typically 10% from the measured ones, but small ones can be far off, and in four salts with nearly degenerate d orbitals Fe's Mössbauer splittings were mostly 1.6 to 3 times too large."}, "notes": ["The gradients are for atoms at rest. Vzz is the tensor's principal value of largest size. A coupling is the size of eQVzz/h, for the isotope's tabulated quadrupole moment Q (Stone, IAEA, INDC(NDS)-0833, 2021). A site's number counts its element's sites in the structure's order.", "The gradients are those of the magnetic state, whose order, uneven filling of the orbitals or slight distortion can give a site a gradient or an asymmetry that the structure's symmetry forbids. Where it makes a site's atoms differ, the largest is given. An NQR line leaves out the hyperfine field of that order, which would split it.", "The remaining notes are on the crystal's structure and ground state.", "The gap in r²SCAN+U may be too narrow, but a U on Mo or W can also open a gap in a crystal that is really a metal.", "r²SCAN+U can choose the wrong magnetic order, or give one to a crystal that really has none."], "caution": "The crystal's structure or ground state is in some doubt; see the notes after the results.", "structure": {"cell": {"a": 4.957, "c": 26.008}, "sites": [["Cs", "3a", 0, 0, 0], ["Be", "6c", 0, 0, 0.2361], ["Mo", "3b", 0, 0, 0.5], ["F", "6c", 0, 0, 0.2931], ["F", "18f", 0.0255, 0.3851, 0.8805]], "relaxed_in": "r²SCAN+U (U = 2.7 eV on Mo)", "starting_structure": "a calculated one from the Alexandria database"}, "values": {"sites": {"Cs": {"Vzz_1e21_V_per_m2": 9.7, "asymmetry": 0.0, "isotope": "133Cs", "quadrupole_coupling_size_MHz": 0.804, "highest_NQR_line_MHz": 0.172}, "Be": {"Vzz_1e21_V_per_m2": -0.4, "asymmetry": 0.0, "Vzz_axis": "along c (towards a neighbouring F)", "isotope": "9Be", "quadrupole_coupling_size_MHz": 0.514, "highest_NQR_line_MHz": 0.257}, "Mo": {"Vzz_1e21_V_per_m2": -1.02, "asymmetry": 0.0, "isotope": "95Mo", "quadrupole_coupling_size_MHz": 0.545, "highest_NQR_line_MHz": 0.163}, "F1": {"Vzz_1e21_V_per_m2": 5.36, "asymmetry": 0.0}, "F2": {"Vzz_1e21_V_per_m2": 10.1, "asymmetry": 0.33}}}, "ground_state": {"method": "r²SCAN+U", "program": "dft", "energy_above_hull_meV_per_atom": 3, "magnetic_order": "ferromagnetic", "kind_of_order_is_decided_in_this_method": false}, "notes_on_the_results": {"notes": ["The remaining notes are on the crystal's structure and ground state.", "The magnetic order is undecided, since the lowest states are too close to rank with confidence."]}, "run_times": {"this_property": ["r²SCAN+U single point with electric field gradients (12 atoms, 256 k-points, spin-polarised): 22 s on 16 vCPUs (Intel Xeon)."]}}